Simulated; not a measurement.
{"formula": "RbBO2", "space_group": "R-3c", "property": "relaxed structure and ground state", "method": {"name": "BLYP", "program": "dft", "in_general": "The crystal is relaxed with density functional theory in a plane-wave PAW code, using BLYP, a GGA functional, with spin. DFT starts from a learned potential's guess (PET-MAD or PET-OMat) where that lies near the starting structure, and from the starting structure too where the guess goes far. A few collinear magnetic orders are tried wherever a moment survives, and the relaxation keeps the starting symmetry unless such an order lowers it. All this is at 0 K, for perfectly ordered crystals, without zero-point energy, spin–orbit coupling, a Hubbard U or long-range dispersion forces."}, "structure": {"cell": {"a": 13.384, "c": 8.252}, "sites": [["Rb", "18e", 0.439, 0, 0.25], ["B", "18e", 0.1092, 0, 0.25], ["O", "18e", 0.2083, 0, 0.25], ["O", "18e", 0.8957, 0, 0.25]], "relaxed_in": "BLYP", "starting_structure": "a measured one from the Crystallography Open Database", "before_relaxation": {"space_group": "R-3c", "cell": {"a": 13.157, "c": 7.743}, "sites": [["Rb", "18e", 0.4382, 0, 0.25], ["B", "18e", 0.1092, 0, 0.25], ["O", "18e", 0.2091, 0, 0.25], ["O", "18e", 0.8954, 0, 0.25]]}}, "values": {"volume_Å3_per_atom": 17.78, "density_g_per_cm3": 3.0, "formation_energy_eV_per_atom": -2.39, "band_gap_eV": 3.78, "least_direct_gap_eV": 3.78, "magnetic_order": "none"}, "measured": ["Measured at an unlisted temperature: a = 13.157 Å and c = 7.743 Å (Schmid and Schnick, Acta Crystallographica C, 2004; COD 2014187). The relaxed volume is 10.3% larger. In the measured cell, the relaxed fractional coordinates put every atom within 0.02 Å of its measured place."], "notes_on_the_results": {"notes": ["Relaxed RbBO₂: space group R-3c, 24 atoms in the primitive cell, 17.78 Å³ per atom, 3.00 g/cm³", "Neighbours: Rb has 7 O at 2.98 to 3.16 Å. B has 3 O (1 at 1.33 and 2 at 1.43 Å). O1 has 1 B at 1.33 Å and 5 Rb (2 at 2.98, 1 at 3.09 and 2 at 3.16 Å). O2 has 2 B at 1.43 Å (125° apart) and 2 Rb at 2.99 Å. The shortest Rb–B distance is 3.32 Å and Rb–Rb 3.68 Å.", "Formation energy: −2.390 eV per atom, from bcc Rb (space group Im-3m), α-rhombohedral B (space group R-3m) and O₂ molecules.", "Magnetism: no moments survive from a start with parallel spins.", "Band gap (BLYP): 3.78 eV, direct, at Γ."]}, "run_times": {"this_calculation": ["The learned potential PET-MAD, first guess at the structure, which DFT may not use (24 atoms): 9 s on 4 vCPUs (AMD EPYC).", "BLYP single point, 2 runs (24 atoms): 8 s (3×3×3 k-mesh, spin-polarised) and 9 s (5×5×5 k-mesh) on 4 vCPUs (AMD EPYC).", "BLYP relaxation, 2 runs (24 atoms, 3×3×3 k-mesh): 6 s (2 steps) and 8 s (7 steps) on 4 vCPUs (AMD EPYC).", "BLYP single point with band energies (24 atoms, 3×3×3 k-mesh, bands at 37 k-points): 7 s on 16 vCPUs (AMD EPYC).", "BLYP single point with band energies (24 atoms, 3×3×3 k-mesh, bands at 3 k-points): 5 s on 4 vCPUs (AMD EPYC).", "Together these used 4.9 vCPU-minutes."]}}